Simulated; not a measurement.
{"formula": "Ni5Cu2Zn", "space_group": "I4/mmm", "property": "relaxed structure and formation energy", "method": {"name": "r²SCAN", "program": "dft", "known_error": "On magnetic metals in our tests, it missed measured formation enthalpies by 0.08 eV per atom and volumes by 2% on average. Its competing phases and elements may have used any of our builds. Put on one zero, their energies agreed within 0.13 meV per atom in nine of ten, but about one magnetic run in fifty ended in another state."}, "notes": ["A learned potential took the relaxation's first steps, and DFT finished it. No distortion of lower symmetry was looked for, except any that an order of spins or orbitals brings, so the crystal may be unstable against one.", "The hull is built from a list of measured and predicted phases of these elements, in the same method. Most of those were relaxed by a learned potential and then loosely by DFT, which in a few left the potential's cell as it was.", "In our tests the cohesive energies of 22 transition metals missed by 0.4 eV per atom on average, and a compound carries its elements' errors in proportion.", "The states at the Fermi level are averaged over about 0.1 eV.", "A label such as Ni1 counts that element's sites, in the structure's order.", "The formation energy is relative to ferromagnetic fcc Ni, fcc Cu and hcp Zn.", "Our list of phases has no other structure of this formula, so none was compared.", "r²SCAN can give a metal moments that are too large, or that the real one lacks, and can choose the wrong order."], "caution": "Some of these results are doubtful; see the notes after them.", "values": {"formation_energy_eV_per_atom": -0.025, "energy_above_hull_meV_per_atom": 38, "cohesive_energy_eV_per_atom": 4.09, "band_gap_eV": 0.0, "states_at_fermi_level_per_eV_per_atom": 0.69, "unenhanced_sommerfeld_coefficient_mJ_per_K2_per_mol_of_atoms": 1.63, "density_g_per_cm3": 9.21, "volume_Å3_per_atom": 10.95, "magnetic_order": "ferromagnetic", "kind_of_order_is_decided_in_this_method": false, "net_moment_μB_per_formula_unit": 2.09, "dimensions_of_bonding": 3, "is_polar": false, "nearest_neighbours_Å": {"Ni–Ni": 2.48, "Ni–Zn": 2.48, "Ni–Cu": 2.49}, "neighbours": {"Ni1": "8 Ni at 2.48 Å and 4 Zn at 2.50 Å [cuboctahedron]", "Ni2": "6 Ni (2 at 2.48 and 4 at 2.50 Å), 2 Zn at 2.48 Å and 4 Cu (2 at 2.49 and 2 at 2.50 Å) [cuboctahedron]", "Cu": "8 Ni (4 at 2.49 and 4 at 2.50 Å) and 4 Cu at 2.50 Å [cuboctahedron]", "Zn": "12 Ni (8 at 2.48 and 4 at 2.50 Å) [cuboctahedron]"}, "shortest_distances_of_other_pairs_Å": {"Cu–Zn": 3.49, "Zn–Zn": 3.54}, "lowest_mixture_of_other_formulas": [{"formula": "Ni", "share_of_atoms": 0.5}, {"formula": "NiZn", "space_group": "P4/mmm", "share_of_atoms": 0.25, "formation_energy_eV_per_atom": -0.254, "structure_is_from": "the Materials Project"}, {"formula": "Cu", "share_of_atoms": 0.25}], "energy_above_that_mixture_meV_per_atom": 38}, "structure": {"cell": {"a": 3.541, "c": 13.978}, "sites": [["Ni", "2a", 0, 0, 0], ["Ni", "8g", 0, 0.5, 0.1243], ["Cu", "4e", 0, 0, 0.2501], ["Zn", "2b", 0, 0, 0.5]], "relaxed_in": "r²SCAN", "before_relaxation": {"source": "a calculated one from the Alexandria database", "space_group": "I4/mmm", "cell": {"a": 3.586, "c": 14.172}, "sites": [["Ni", "2a", 0, 0, 0], ["Ni", "8g", 0, 0.5, 0.1243], ["Cu", "4e", 0, 0, 0.2501], ["Zn", "2b", 0, 0, 0.5]]}}, "notes_on_the_results": {"notes": ["The relaxed crystal is itself among the listed phases, one from Alexandria.", "The magnetic order is undecided, since the lowest states are too close to rank with confidence."]}, "run_times": {"relaxation_and_ground_state": ["The learned potential PET-OMat, first guess at the structure, which DFT may not use (8 atoms): 9 s on 4 vCPUs (AMD EPYC).", "r²SCAN single point, 14 runs: from 10 s (8 atoms, 100 k-points, spin-polarised) to 70 s (16 atoms, 256 k-points, spin-polarised, light settings) on 4 vCPUs, summing to 7.0 min.", "r²SCAN single point, 3 runs (16 atoms, spin-polarised): from 16 s (512 k-points) to 30 s (256 k-points, light settings) on 16 vCPUs (AMD EPYC), summing to 76 s.", "r²SCAN relaxation (8 atoms, 512 k-points, spin-polarised, 5 steps): 12 s on 16 vCPUs (AMD EPYC).", "r²SCAN single point, 3 runs (spin-polarised, light settings): from 60 s (32 atoms, 128 k-points) to 2.6 min (16 atoms, 256 k-points) on 16 vCPUs (AMD EPYC), summing to 4.8 min.", "r²SCAN single point with band energies (8 atoms, 1,024 k-points, bands at 223 k-points, spin-polarised): 17 s on 16 vCPUs (AMD EPYC).", "Together these used 2.2 vCPU-hours."]}}